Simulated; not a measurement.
{"formula": "HgGeSe", "space_group": "Pmn2_1", "property": "surface energy and band edges", "of": {"face": "(0 1 1)", "terminations": ["Hg, with Hg at 2.03 Å beneath it as cut", "Ge, with Se at 0.81 Å and Se at 2.16 Å beneath it as cut"]}, "method": {"name": "r²SCAN+rVV10 on a slab", "program": "dft"}, "notes": ["The cut isn't flat, but goes round some atoms.", "The slab's two sides differ, so its energy and stress are their means, and any pair of numbers is in the order of the terminations.", "The slab is bare and stoichiometric. A learned potential (PET-OMat) chose its cut.", "The values leave out spin–orbit coupling."], "caution": "Some of these results are doubtful; see the notes after them.", "structure": {"cell": {"a": 3.644, "b": 7.457, "c": 5.806}, "sites": [["Hg", "2a", 0, 0.0284, 0], ["Ge", "2a", 0, 0.6318, 0.353], ["Se", "2a", 0, 0.6026, 0.7954]], "relaxed_in": "r²SCAN+rVV10", "starting_structure": "a calculated one from the Alexandria database", "slab": {"atoms": 30, "thickness_A": 22.9, "surface_cell": {"a": 3.64, "b": 9.45, "gamma": 90.0}}}, "values": {"mean_surface_energy_J_per_m2": null, "ionisation_energy_eV": null, "electron_affinity_eV": null}, "ground_state": {"method": "r²SCAN+rVV10", "program": "dft", "energy_above_hull_meV_per_atom": 83, "magnetic_order": "none"}, "notes_on_the_results": {"notes": ["As cut, the slab seems to have an electric field inside, from a polar cut or from charge that passes between its sides, and it wasn't relaxed. Another termination of this face needn't have one. Such a field tilts a slab's levels, and makes its energy depend on its thickness. So its figures are unreliable, and none is given as a value.", "The cut breaks 2.9 Ge–Se (2.58 Å) and 2.9 Hg–Se (3.39 Å) bonds per nm², besides 5.8 Hg–Ge (3.24 Å), 5.8 Hg–Hg (3.45 Å) and 2.9 Ge–Se (3.25 Å) contacts, for the two new faces together.", "The remaining notes are on the crystal's structure and ground state.", "The crystal's relaxation moved far from the starting structure.", "Another structure of this formula, one from Alexandria in space group P2_1/m, lies 12 meV per atom below the crystal.", "In r²SCAN+rVV10, a gap as narrow as this crystal's is often half the real one, or less."], "on_the_method": {"known_error": "None applies, since it gives no value."}}, "run_times": {"this_property": ["The learned potential PET-OMat, first guess at the structure, which DFT may not use (6 atoms): 15 s on 4 vCPUs (AMD EPYC).", "The learned potential PET-OMat, screening and relaxations of candidate slabs, 5 runs (at most 128 atoms): from 44 s (1 face) to 4.3 min (12 faces) on 16 vCPUs (AMD EPYC), summing to 7.8 min.", "r²SCAN+rVV10 single point, 22 runs: from 10 s (18 atoms, 40 k-points, cell with vacuum) to 4.0 min (42 atoms, 60 k-points, cell with vacuum) on 16 vCPUs, summing to 28 min.", "r²SCAN+rVV10 single point, 10 runs: from 15 s (12 atoms, 15 k-points, cell with vacuum) to 49 s (18 atoms, 40 k-points, cell with vacuum) on 4 vCPUs (Intel Xeon), summing to 4.4 min.", "r²SCAN+rVV10 relaxation in a fixed cell, 4 runs (28 k-points, cell with vacuum): from 14 s (12 atoms, 7 steps) to 28 s (18 atoms, 4 steps) on 16 vCPUs, summing to 83 s.", "r²SCAN+rVV10 single point with band energies, 2 runs (18 atoms, 40 k-points, bands at 33 k-points, cell with vacuum): 17 to 40 s each on 16 vCPUs.", "r²SCAN+rVV10 single point with band energies, 2 runs (6 atoms, bands at 1 k-point): 12 s (108 k-points) and 13 s (128 k-points) on 4 vCPUs (Intel Xeon).", "HSE06 single point with band energies (6 atoms, 108 k-points, bands at 6 k-points): 49 s on 16 vCPUs (Intel Xeon).", "HSE06 single point, 2 runs (12 atoms, 15 k-points, cell with vacuum): 16 to 40 s each on 16 vCPUs.", "Together these used 11 vCPU-hours.", "These runs were for 10 cuts of its faces together."]}}